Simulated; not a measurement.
{"formula": "Y2Cu2O5", "space_group": "Pna2_1", "property": "pair of antisites", "of": {"defect": "Cu and Y on each other's sites", "charge": 0}, "method": {"name": "r²SCAN supercell, relaxed in a fixed cell", "program": "dft", "known_error": "It wasn't checked against measurement; in our tests larger cells changed it by up to 0.52 eV, and may change it by more where the two atoms aren't neighbours or leave their sites."}, "notes": ["Two nearby atoms of unlike elements, from among Cu and Y, were exchanged in an antiferromagnetic supercell of 108 atoms that repeats every 10.5 Å, and all atoms were relaxed in the fixed cell.", "Only the neutral defect was calculated, though in a crystal with a gap a charged one may cost less.", "An element's sites are numbered in the order in which the structure lists them.", "The remaining notes are on the crystal's structure and ground state.", "r²SCAN can choose the wrong magnetic order, or give one to a crystal that really has none."], "caution": "The crystal's structure or ground state is in some doubt; see the notes after the results.", "structure": {"cell": {"a": 10.804, "b": 3.506, "c": 12.451}, "sites": [["Y", "4a", 0.0429, 0.2203, 0], ["Y", "4a", 0.2074, 0.2194, 0.3281], ["Cu", "4a", 0.0116, 0.34, 0.7161], ["Cu", "4a", 0.2378, 0.1556, 0.6125], ["O", "4a", 0.075, 0.7264, 0.3545], ["O", "4a", 0.0725, 0.2775, 0.5666], ["O", "4a", 0.1248, 0.3467, 0.1641], ["O", "4a", 0.1754, 0.7234, 0.9743], ["O", "4a", 0.1768, 0.2164, 0.7625]], "relaxed_in": "r²SCAN", "starting_structure": "a measured one from the Crystallography Open Database"}, "values": {"energy_to_exchange_two_nearby_atoms_eV": 2.06}, "ground_state": {"method": "r²SCAN", "program": "dft", "energy_above_hull_meV_per_atom": 31, "magnetic_order": "antiferromagnetic"}, "notes_on_the_results": {"notes": ["The cheapest pair is Cu1–Y2 (3.37 Å), whose exchange takes 2.06 eV.", "The mean distance to the atoms that were nearest to each site goes from 1.96 to 2.19 Å with Y on Cu1's site (4 O) and from 2.28 to 2.27 Å with Cu on Y2's site (6 O, which end at 1.96 to 2.77 Å). Those atoms are each site's nearest before the swap, and needn't be so afterwards. The distances that shorten by 0.4 Å or more, to under 3.6 Å, are 1 O–Y from 2.90 to 2.20 Å, 1 Cu–Y from 3.51 to 3.04 Å, 1 Cu–O from 3.60 to 3.16 Å and 1 O–O from 3.54 to 2.99 Å. One Y atom moves by 0.6 Å.", "The exchanged atoms' moments: Cu +0.6 μB, against +0.6 on its own site. Each is counted in a sphere whose size follows the atom's shortest bond, so part of a change can come from that. The crystal's gap in r²SCAN is 1.45 eV, and the swap leaves 1.0 empty states in it, about 1.0 eV above the valence band.", "A learned potential (PET-OMat) gave DFT its first guesses. It also pushed the atoms around this pair to look for other minima, and the lowest that it reached in that way led DFT to a higher form. Also relaxed: Cu1–Y1 (3.38 Å) from a pushed guess, 0.06 eV higher; Cu2–Y1 (3.39 Å) from a pushed guess, 0.07 eV higher; Cu2–Y2 (3.39 Å), 0.11 eV higher; Cu1–Y2 (3.37 Å) from a pushed guess, 0.14 eV higher; Cu2–Y1 (3.39 Å) from its first guess, 0.14 eV higher; Cu1–Y1 (3.38 Å) from its first guess, 0.23 eV higher; Cu1–Y1 (3.16 Å), 0.25 eV higher; Cu2–Y2 (3.15 Å), 0.32 eV higher; Cu1–Y2 (3.15 Å), 0.36 eV higher; Cu2–Y2 (3.56 Å), 0.44 eV higher; Cu1–Y1 (3.58 Å), 0.49 eV higher; Cu2–Y1 (3.15 Å), 0.53 eV higher; and 2 more.", "The remaining notes are on the crystal's structure and ground state.", "Without a U, the gap in r²SCAN of a compound with moments on an open d shell can be several times too narrow."]}, "run_times": {"this_property": ["The learned potential PET-OMat, relaxations of a supercell with an antisite pair (108 atoms, 12 defect positions): 1.7 min on 16 vCPUs (Intel Xeon).", "r²SCAN relaxation in a fixed cell, 18 runs (108 atoms, 4 k-points, spin-polarised): from 71 s (5 steps) to 4.4 min (8 steps) on 16 vCPUs, summing to 33 min.", "r²SCAN single point, 22 runs (spin-polarised): from 38 s (108 atoms, 4 k-points) to 7.0 min (108 atoms, 3×3×3 k-mesh) on 16 vCPUs, summing to 54 min.", "r²SCAN single point (36 atoms, 12 k-points, spin-polarised): 60 s on 4 vCPUs (AMD EPYC).", "Together these used 24 vCPU-hours.", "Its runs, timed or not, include those on the perfect crystal."]}}